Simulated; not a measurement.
{"formula": "Cs2RbCdH5", "space_group": "I4/mcm", "property": "spin–orbit splittings at the band edges", "method": {"name": "r²SCAN with spin–orbit coupling", "program": "dft", "known_error": "In our tests on 11 semiconductors with no atom heavier than tellurium, r²SCAN's split-off energies were typically 5% under the measured ones (in Carrier and Wei, arXiv:cond-mat/0403409), while its gaps are usually too narrow, and its spin splittings have had only one test against measurement (Sakano et al., arXiv:1205.3005)."}, "notes": ["The bands, and so the gap, were made self-consistent with spin–orbit coupling, with no atom moved.", "The crystal has an inversion, which with time reversal keeps every level twofold, so no band's spins are split.", "The remaining notes are on the crystal's structure and ground state.", "The gap in r²SCAN is typically 20 to 30% too narrow, by our tests."], "values": {"r²SCAN_gap_without_the_coupling_eV": 2.96, "r²SCAN_gap_with_the_coupling_eV": 2.96, "valence_top_at": "Γ", "conduction_bottom_at": "Γ", "valence_spin_splitting_meV": 0, "valence_spin_splitting_coefficient_α_eV_Å": 0, "conduction_spin_splitting_meV": 0, "conduction_spin_splitting_coefficient_α_eV_Å": 0}, "structure": {"cell": {"a": 8.285, "c": 12.566}, "sites": [["Cs", "8h", 0.1792, 0.6792, 0], ["Rb", "4a", 0, 0, 0.25], ["Cd", "4b", 0, 0.5, 0.25], ["H", "4c", 0, 0, 0], ["H", "16l", 0.1263, 0.6263, 0.336]], "relaxed_in": "r²SCAN", "starting_structure": "a calculated one from the Alexandria database"}, "ground_state": {"method": "r²SCAN", "program": "dft", "energy_above_hull_meV_per_atom": 15, "magnetic_order": "none"}, "notes_on_the_results": {"notes": ["Without the coupling, neither edge is a threefold level that lies clear of the other bands, so no split-off energy is given."]}, "run_times": {"this_property": ["r²SCAN+SOC single point with band energies (18 atoms, 3×3×3 k-mesh, with a search for the band edges over many further k-points): 16 s on 16 vCPUs (Intel Xeon)."]}}